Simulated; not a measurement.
{"formula": "Zr2InC", "space_group": "P6_3/mmc", "property": "pair of antisites", "of": {"defect": "In and Zr on each other's sites", "charge": 0}, "method": {"name": "r²SCAN supercell, relaxed in a fixed cell", "program": "dft", "known_error": "It wasn't checked against measurement; in our tests larger cells changed it by up to 0.52 eV, and may change it by more where the two atoms aren't neighbours or leave their sites."}, "notes": ["Two nearby atoms of unlike elements, from among In and Zr, were exchanged in a supercell of 72 atoms that repeats every 10.1 Å, and all atoms were relaxed in the fixed cell."], "values": {"energy_to_exchange_two_nearby_atoms_eV": 4.85}, "structure": {"cell": {"a": 3.363, "c": 15.029}, "sites": [["Zr", "4f", "1/3", "2/3", 0.5824], ["In", "2c", "1/3", "2/3", 0.25], ["C", "2a", 0, 0, 0]], "relaxed_in": "r²SCAN", "starting_structure": "a calculated one from the Materials Project"}, "ground_state": {"method": "r²SCAN", "program": "dft", "energy_above_hull_meV_per_atom": 0, "magnetic_order": "none"}, "notes_on_the_results": {"notes": ["The pair is In–Zr (3.18 Å), whose exchange takes 4.85 eV.", "The mean distance to the atoms that were nearest to each site goes from 3.27 to 3.25 Å with Zr on In's site (5 Zr and 7 In, which end at 3.08 to 3.40 Å) and from 2.30 to 2.47 Å with In on Zr's site (3 C).", "The exchanged atoms' moments: Zr +0.6 μB, against +0.0 on its own site. Each is counted in a sphere whose size follows the atom's shortest bond, so part of a change can come from that. It has a moment of 2.02 μB.", "A learned potential (PET-OMat) gave DFT its first guess, and found no other low minimum by pushing the atoms around this pair, leaving aside any in which it goes back."]}, "run_times": {"this_property": ["The learned potential PET-OMat, relaxations of a supercell with an antisite pair (72 atoms, 1 defect position): 26 s on 16 vCPUs (AMD EPYC).", "r²SCAN relaxation in a fixed cell, 3 runs (72 atoms, 18 k-points): from 58 s (6 steps) to 2.0 min (spin-polarised, 4 steps) on 16 vCPUs (AMD EPYC), summing to 4.4 min.", "r²SCAN single point, 2 runs (72 atoms, spin-polarised): 1.8 min (18 k-points) and 11 min (144 k-points) on 16 vCPUs (AMD EPYC).", "r²SCAN single point, 2 runs (8 atoms): 7 s (162 k-points) and 13 s (1,296 k-points) on 4 vCPUs (AMD EPYC).", "Together these used 4.6 vCPU-hours.", "Its runs, timed or not, include those on the perfect crystal."]}}